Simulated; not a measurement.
{"formula": "MgZnO2", "space_group": "R-3m", "property": "point defect", "of": {"defect": "O vacancy"}, "method": {"name": "r²SCAN supercell at one k-point, searched from several starting structures in PBEsol, corrected for its size, and set against HSE06's band edges", "program": "VASP 6.6.1, with our DFT code for the band edges and the permittivity, and pydefect 0.10.1 for the correction", "known_error": "Seven anion vacancies' levels were 0.6 eV from measured ones on average; formation energies were 0.5 eV off for Schottky and Frenkel pairs, nearly all in halides, and a like calculation of neutral oxygen vacancies was 0.8 eV off."}, "notes": ["Charges from +2 to 0 were calculated, in a supercell of 80 atoms whose images lie 9.9 Å apart. There, at one mean-value k-point, away from Γ, VASP relaxed six defect structures with PBEsol, and then, with r²SCAN, the best at each charge that the defect held. A relaxation stops, often at its first step in the second functional, once it is predicted to gain under 4 meV more in the first or 8 meV in the second, and that gain is counted. One that runs out of steps may have up to 50 meV left. The size correction (after Kumagai and Oba) uses a static permittivity of 14.0 to 16.5 by axis.", "The remaining notes are on the crystal's structure and ground state.", "The gap in r²SCAN is typically 20 to 30% too narrow, by our tests."], "caution": "Some of these results are doubtful; see the notes after them.", "structure": {"cell": {"a": 3.001, "c": 14.626}, "sites": [["Mg", "3a", 0, 0, 0], ["Zn", "3b", 0, 0, 0.5], ["O", "6c", 0, 0, 0.2523]], "relaxed_in": "r²SCAN", "starting_structure": "a calculated one from the Alexandria database"}, "values": {"host_band_gap_eV": 4.47, "stable_charges": [2, 1, 0], "further_charges_may_be_stable": true, "transition_levels": [{"charges": "+2/+1", "above_valence_band_eV": 2.67, "below_conduction_band_eV": 1.79}, {"charges": "+1/0", "above_valence_band_eV": 2.91, "below_conduction_band_eV": 1.56}], "formation_energy_with_fermi_level_at_valence_band_top_eV": {"+2": -3.26, "+1": -0.59, "0": 2.33}, "formation_energy_with_fermi_level_in_mid_gap_eV": 1.21, "growth_for_these_energies": {"favours_the_defect": "most", "chemical_potentials_from_elements_at_0_K_eV": {"O": -3.27}, "in_equilibrium_with": ["the phases into which the crystal would decompose, in its place", "elemental Zn", "solid ZnO from the Materials Project"]}, "opposite_growth": {"chemical_potentials_from_elements_at_0_K_eV": {"O": -1.1}, "in_equilibrium_with": ["the phases into which the crystal would decompose, in its place", "O₂ gas at 1000 K and 1 bar"], "adds_to_formation_energy_eV": 2.17}, "unpaired_electrons": {"+2": 0, "+1": 1, "0": 0}, "capture_of_a_carrier": {"charge_before": 1, "captures": "hole", "zero_phonon_line_eV": 2.68, "relaxation_energy_eV": 0.97, "mean_phonon_energy_meV": 53, "huang_rhys_factor": 18.4, "classical_barrier_to_nonradiative_capture_eV": 0.76, "emission_peak_if_radiative_eV": 1.71, "emission_width_at_300_K_eV": 0.61}}, "ground_state": {"method": "r²SCAN", "program": "our DFT code", "energy_above_hull_meV_per_atom": 50, "magnetic_order": "none"}, "notes_on_the_results": {"notes": ["Aligned by the mean electrostatic potential, HSE06's valence-band top lies 0.92 eV below r²SCAN's, and its conduction-band bottom 0.19 eV above r²SCAN's, whose gap is 3.36 eV with the supercell's settings. Unless it is said below, a deep level stays put while those edges move, so its depth changes by that edge's shift.", "At a charge of +2, its 3 nearest Mg (at first 2.10 Å away) move about 0.15 Å outwards, and its 3 nearest Zn (at first 2.14 Å away) move about 0.15 Å outwards. At a charge of +1, with one unpaired electron, its 3 nearest Mg (at first 2.10 Å away) move about 0.1 Å outwards, and its 3 nearest Zn (at first 2.14 Å away) move about 0.05 Å outwards. At a charge of 0, its 3 nearest Mg (at first 2.10 Å away) move about 0.1 Å outwards, and its 3 nearest Zn (at first 2.14 Å away) move about 0.2 Å inwards.", "These energies put the crystal 50 meV per atom above its competing phases of other formulas, so it is taken as level with them, which narrows the chemical potentials' range or fixes them.", "At a charge of +1 the defect can capture a hole from the valence-band top, which frees 2.68 eV. The atoms then move, by 1.9 amu^½ Å in mass-weighted distance, and give 0.97 eV to phonons, so the emission peaks at 1.71 eV. Of that relaxation, 0.43 eV is the correction for the cell's size, mostly for the ions' polarisation beyond it. The motion and its forces are only those within the cell. By the forces that set off that motion, the phonons' mean energy is 53 meV, and so the Huang–Rhys factor is 18. That makes the band 0.53 eV wide at half its height in the cold, and 0.61 eV at 300 K. The two states' parabolas cross 0.76 eV up, which is the classical barrier to capture without light. Any error in HSE06's gap passes into these energies. Stiff modes rule the phonons' mean energy, so the Huang–Rhys factor is a lower bound. The hole is taken from its band's edge, though by this method it first traps itself in this crystal, by 0.42 eV, which would lower the zero-phonon line by as much. In our tests in GaN, this method's emission peaks were 0.15 to 0.9 eV too low.", "No run was made at a negative charge, since the search stops where PBEsol shows no level of the defect's own for more electrons, so such a state isn't ruled out.", "O₂ is taken as no richer than at 1000 K and 1 bar, and all else is at 0 K. With the Fermi level less than 1.63 eV above the valence-band top its energy is below zero, so it would form until it had pushed the Fermi level back. No growth is in equilibrium with so unstable a crystal. Its own atoms' chemical potentials are on average 0.05 eV higher than those that are used, and one element's may be many times that, which would shift the formation energies, but not the levels.", "The charge +1 is stable by only 0.12 eV, which is within this method's error, so it may not be stable at all. HSE06 often makes so wide a gap too narrow, by a few tenths of an eV or, in the widest, by over 2 eV, so levels may lie further from one edge or both than is given, and one just inside the true gap may be missed. The edges' error also passes into the formation energies of charged states, and of those with a shallow or localised carrier."]}, "run_times": {"this_property": ["Our DFT code, r²SCAN single point (4 atoms, 256 k-points): 5 s on 4 vCPUs (AMD EPYC).", "Our DFT code, HSE06 single point with band energies (4 atoms, 196 k-points, bands at 2 k-points): 9 s on 16 vCPUs (AMD EPYC).", "Our DFT code, r²SCAN single point with band energies (4 atoms, 500 k-points, bands at 4 k-points): 3 s on 4 vCPUs (AMD EPYC).", "Our DFT code, r²SCAN DFPT Γ-point phonons, permittivity and Born charges with their ground state (4 atoms, 256 k-points, further k-points of its own for the field's response): 10 s on 4 vCPUs (AMD EPYC).", "pydefect, finite-size charge corrections, 8 runs: 2 to 3 s each on 4 vCPUs, summing to 20 s.", "Its runs, timed or not, include those on the perfect crystal, and any on an element, but not those behind its hull of competing phases."]}}